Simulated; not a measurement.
{"formula": "MgNb3O8", "space_group": "Cm", "property": "a calculation that gave no result", "of": {"calculation": "a slab", "settings": {"faces": 3, "most_electrons": 3000, "hybrid_electrons": 1200, "states": true, "thickness": 12, "hybrid": true}, "face": "(4 0 -1)", "cut": "1 of 2"}, "method": {"name": "a slab, for the crystal as relaxed in r²SCAN", "program": "dft"}, "notes": ["The remaining notes are on the crystal's structure and ground state.", "r²SCAN can choose the wrong magnetic order, or give one to a crystal that really has none."], "caution": "The crystal's structure or ground state is in some doubt; see the notes after the results.", "structure": {"cell": {"a": 12.598, "b": 3.922, "c": 6.759, "beta": 106.79}, "sites": [["Mg", "2a", 0, 0, 0], ["Nb", "2a", 0.0941, 0, 0.5756], ["Nb", "2a", 0.301, 0, 0.0161], ["Nb", "2a", 0.3999, 0, 0.6035], ["O", "2a", 0.061, 0, 0.3036], ["O", "2a", 0.1474, 0, 0.9294], ["O", "2a", 0.2541, 0, 0.6559], ["O", "2a", 0.3394, 0, 0.3124], ["O", "2a", 0.4478, 0, 0.9309], ["O", "2a", 0.5684, 0, 0.6151], ["O", "2a", 0.8271, 0, 0.0106], ["O", "2a", 0.9385, 0, 0.6456]], "relaxed_in": "r²SCAN", "starting_structure": "a calculated one from the Alexandria database"}, "ground_state": {"method": "r²SCAN", "program": "dft", "energy_above_hull_meV_per_atom": 56, "magnetic_order": "antiferromagnetic"}, "notes_on_the_results": {"notes": ["The slab of (4 0 -1) gave no values. A run needed more time or memory than it was given.", "The remaining notes are on the crystal's structure and ground state.", "In r²SCAN, a gap as narrow as this crystal's is often half the real one, or less."]}, "run_times": {"this_calculation": ["The learned potential PET-OMat, first guess at the structure, which DFT may not use (24 atoms): 12 s on 4 vCPUs (AMD EPYC).", "The learned potential PET-OMat, screening and relaxations of candidate slabs, 5 runs: from 8 s (at most 96 atoms) to 11 min (at most 96 atoms, 12 faces) on 16 vCPUs (AMD EPYC), summing to 22 min.", "r²SCAN single point, 20 runs (spin-polarised): from 24 s (24 atoms, 120 k-points) to 17 min (96 atoms, 35 k-points, cell with vacuum) on 16 vCPUs (AMD EPYC), summing to 1.7 h.", "r²SCAN single point, 4 runs (spin-polarised, cell with vacuum): from 7.3 min (144 atoms, 35 k-points) to 35 min (216 atoms, 24 k-points) on 32 vCPUs, summing to 78 min.", "r²SCAN relaxation in a fixed cell, with its SCF unconverged (96 atoms, 6 k-points, spin-polarised, cell with vacuum, 4 steps): 77 min on 16 vCPUs (AMD EPYC).", "r²SCAN relaxation in a fixed cell, unfinished (96 atoms, 6 k-points, spin-polarised, cell with vacuum): 5.0 h on 32 vCPUs (AMD EPYC).", "r²SCAN relaxation in a fixed cell, 10 runs (spin-polarised, cell with vacuum): from 4.5 min (48 atoms, 30 k-points, 5 steps) to 40 min (216 atoms, 4 k-points, 12 steps) on 16 vCPUs (AMD EPYC), summing to 2.1 h.", "r²SCAN relaxation in a fixed cell, 2 runs (spin-polarised, cell with vacuum): 17 min (144 atoms, 15 k-points, 11 steps) and 42 min (216 atoms, 12 k-points, 7 steps) on 32 vCPUs.", "HSE06 single point with band energies, 5 runs (24 atoms, 24 k-points, spin-polarised): from 84 s (bands at 11 k-points) to 2.5 min (bands at 15 k-points) on 16 vCPUs (AMD EPYC), summing to 9.0 min.", "PBEsol+U single point, 2 runs (24 atoms, 12 k-points, spin-polarised): 10 to 14 s each on 4 vCPUs (AMD EPYC).", "PBEsol+U search for the lowest filling of the orbitals (24 atoms, 12 k-points, spin-polarised, light settings): 77 s on 4 vCPUs (AMD EPYC).", "r²SCAN single point with band energies, 3 runs (spin-polarised): from 10 s (24 atoms, 24 k-points, bands at 1 k-point) to 24 min (216 atoms, 10 k-points, bands at 11 k-points, cell with vacuum) on 16 vCPUs (AMD EPYC), summing to 24 min.", "r²SCAN single point with band energies (216 atoms, 24 k-points, bands at 11 k-points, spin-polarised, cell with vacuum): 46 min on 32 vCPUs (Intel Xeon).", "HSE06 single point, 2 runs (spin-polarised, cell with vacuum): 9.4 min (96 atoms, 6 k-points) and 16 min (144 atoms, 3 k-points) on 32 vCPUs.", "HSE06 single point, 2 runs (spin-polarised, cell with vacuum): 9.7 min (48 atoms, 12 k-points) and 21 min (144 atoms, 3 k-points) on 16 vCPUs (AMD EPYC).", "Together these used 376 vCPU-hours."]}}